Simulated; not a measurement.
{"step": "CCHCHCHCHCC* + O* → CCHCHCCHCC* + OH*", "face": "Mo(110)", "about": "Part of a network of reactions for the thermal atomic layer deposition of Mo on itself. The slab was cut from the crystal at rev-vdW-DF2's lattice (a = 3.149 Å), and is 6.7 Å thick, with its lowest 50% of atoms held. In rev-vdW-DF2's tests of this slab with Cl, CO and an adatom, a finer k-mesh than the energies' moved an energy of adsorption by up to 0.03 eV (1.5%), a wider cell (where the site was the same) by 0.02 eV (0.8%), and more held layers by 0.02 eV (0.9%), where the percentages are of those energies' mean size. ", "method": "Plane-wave PAW DFT in our DFT code. rev-vdW-DF2 made the structures and vibrations, from starts that learned potentials proposed, and r²SCAN+rVV10, optB88-vdW and RPBE are single points on those structures. optB88-vdW is close kin to rev-vdW-DF2, so their agreement shows little, and RPBE has no dispersion, so it binds large fragments too weakly. A star marks what is adsorbed. Each fragment is alone in its cell on a clean face, where a film that grows is crowded and rough. Energies are electronic, with no zero-point energy unless they say so. The slab is Mo64, with its lowest 32 atoms held, in a cell of 1.12 nm² by 22.5 Å, with a dipole correction. Its k-mesh is 2×2 shifted for structures and 3×3 for energies, which are extrapolated from a Gaussian smearing of 0.2 eV. Each energy had a search for lower electronic states. rev-vdW-DF2's also tested for a magnet, and the other methods have spin only where it found one. Wavenumbers are with the slab held still, so by the reduced mass the stretch of a bond to one of its atoms is too low, by up to about half where that atom is much the lighter. Reactants and products are each at their lowest found, and apart, from runs that aren't among those timed here. Atoms count as bonded within 1.22 times the sum of their covalent radii plus 0.1 Å, and hollows of different stacking aren't told apart.", "search": "The learned potential PET-MAD began 18 scans and 40 guesses with the bonds half made, and refined the lowest, which it also tried at 24 other places. Another learned potential climbed from 32 copies of the lowest tops. DFT tried 2 of the lowest paths, and a lower one may exist. Moves between sites and conformers are taken to be faster than the step. One calculator jumped between all these structures, which is the likely cause of any warning on its trajectory's energy.", "known_errors": ["Against 15 barriers of small molecules on Ru, Rh, Ir and NiAl, derived from measurements (three are those of functionals that match molecular beams, one of them RPBE), the mean absolute error was 0.41 eV (46% of the mean size) in rev-vdW-DF2, 0.50 (55%) in r²SCAN+rVV10, 0.35 (39%) in optB88-vdW and 0.16 (18%) in RPBE. On average rev-vdW-DF2 put the 7 from the gas 0.56 eV (77%) too low, the 5 splittings on the surface 0.29 eV (31%) too low and the 3 recombinations 0.28 eV (22%) too high. In rev-vdW-DF2, 29 differences between them of over 0.2 eV (0.87 on average) were 58% off, and 86% had the right sign. So rev-vdW-DF2 missed our pass mark (0.2 eV and 25%, with differences under 50% off and 85% right in sign). RPBE met it. Trends between faces are barely tested. No measured case had a halogen, a precursor or a large ligand, or was on Mo or a silicide.", "A random 162 steps were searched again on PET-MAD alone, about three times as hard and from another seed. In rev-vdW-DF2 its top was over 0.1 eV lower (about 14% of a typical barrier) in 24, and that much higher in 11. Only 10 of the lower ones were converged saddles that lead to the products, and those were at most 0.5 eV lower.", "As a test of the program alone, VASP made r²SCAN+rVV10 single points on the same structures for 1099 steps of smaller fragments without spin. Its barriers differed from our DFT code's by a mean 0.004 eV (0.6% of their mean size), and by at most 0.03."], "outcome": "The top is a saddle that was converged on DFT's forces, with a negative curvature along its mode. DFT relaxations from its two sides gave the structures before and after it. Those could stop at 0.05 eV/Å, so either may be a shelf and no true minimum.", "top_above_the_reactants_eV": {"rev-vdW-DF2": 1.58, "r²SCAN+rVV10": 1.69, "optB88-vdW": 1.69, "RPBE": 1.69, "range": "0.11 eV, 7% of their mean size (0.11 eV without RPBE)"}, "reaction_energy_eV": {"rev-vdW-DF2": 0.83, "r²SCAN+rVV10": 0.81, "optB88-vdW": 0.84, "RPBE": 0.85, "range": "0.04 eV, 5% of their mean size (0.03 eV without RPBE)", "signs": "agree"}, "rates": {"about": "By transition-state theory, at kT/h over the highest in free energy of the top and the two sides, with no tunnelling, diffusion or count of equivalent paths. Where two fragments meet, a constant is per site, and is to be multiplied by both coverages. The adsorbate's atoms vibrate harmonically on a rigid slab, with imaginary modes and those under 50 cm⁻¹ raised to that, which understates the entropy of what is loosely bound.", "°C": [200, 300, 400], "forward": {"rev-vdW-DF2_zero_point_change_to_the_top_eV": -0.17, "rev-vdW-DF2_prefactor_over_the_top_at_300_°C_per_s": "8.7e+12", "log10_rate_constant_per_s": {"rev-vdW-DF2": [-2.2, 0.5, 2.4], "r²SCAN+rVV10": [-3.3, -0.4, 1.6], "optB88-vdW": [-3.4, -0.5, 1.6], "RPBE": [-3.4, -0.5, 1.6], "range": [1.2, 1.0, 0.8], "range_without_RPBE": [1.2, 1.0, 0.8]}}, "backward": {"rev-vdW-DF2_zero_point_change_to_the_top_eV": -0.16, "rev-vdW-DF2_prefactor_over_the_top_at_300_°C_per_s": "4.8e+12", "log10_rate_constant_per_s": {"rev-vdW-DF2": [6.4, 7.5, 8.3], "r²SCAN+rVV10": [5.1, 6.4, 7.4], "optB88-vdW": [5.3, 6.6, 7.6], "RPBE": [5.4, 6.7, 7.6], "range": [1.3, 1.1, 0.9], "range_without_RPBE": [1.3, 1.1, 0.9]}}}, "in_rev-vdW-DF2": {"apart": {"CCHCHCHCHCC*": "C to 3 Mo (×3); C to 1 Mo (×3); C to 2 Mo", "O*": "O to 3 Mo", "CCHCHCCHCC*": "C to 3 Mo (×4); C to 1 Mo (×3)", "OH*": "O to 3 Mo"}, "along_the_path": {"before": {"eV_against_the_top_on_the_structures_mesh": -1.25, "parting_C5–H6_Å": 1.1, "forming_H6–O12_Å": 2.27, "bonded": "C to 3 Mo (×3); C to 1 Mo (×2); C to 2 Mo (×2); O to 3 Mo"}, "top": {"eV_against_the_top_on_the_structures_mesh": 0.0, "parting_C5–H6_Å": 1.59, "forming_H6–O12_Å": 1.22, "bonded": "C to 3 Mo (×4); C to 1 Mo (×2); H to 1 Mo; C to 2 Mo; O to 3 Mo"}, "after": {"eV_against_the_top_on_the_structures_mesh": -0.54, "parting_C5–H6_Å": 3.18, "forming_H6–O12_Å": 0.97, "bonded": "C to 3 Mo (×4); C to 1 Mo (×3); O to 3 Mo"}}, "at_the_top": {"bonds_to_the_slab_Å": {"C1–Mo(s)": [2.07, 2.21, 2.21], "C2–Mo(s)": [2.19, 2.26, 2.6], "C3–Mo(s)": [2.22], "C5–Mo(s)": [2.32, 2.37, 2.5], "H6–Mo(s)": [2.0], "C7–Mo(s)": [2.31], "C9–Mo(s)": [2.48, 2.66], "C11–Mo(s)": [2.07, 2.15, 2.17], "O12–Mo(s)": [2.1, 2.11, 2.24]}, "own_bonds_Å": {"C1–C2": 1.38, "C2–C3": 1.42, "C3–C5": 1.5, "C5–C7": 1.44, "C7–C9": 1.44, "C9–C11": 1.43, "H6–O12": 1.22}, "bader_charge_e": -3.48, "bader_charges_e": {"C1": -0.71, "C2": -0.49, "C3": -0.11, "C5": -0.5, "C7": -0.16, "C9": -0.15, "C11": -0.82, "O12": -1.1}, "work_function_eV": {"clean": 4.84, "with_it": 4.52}, "d_band_centre_of_the_bonded_atoms_when_clean_eV": -0.21, "largest_move_of_a_slab_atom_Å": 0.21, "wavenumbers_cm-1": "1426i 168 220 260 268 319 327 345 377 381 386 409 419 444 465 506 545 626 699 730 752 815 895 947 1033 1055 1132 1168 1213 1303 1335 1444 1474 2997 3021 3038", "structure_Å": "C1 0.00 0.00 1.40; C2 -0.90 1.02 1.63; C3 -1.97 1.73 2.21; H4 -2.63 1.28 2.96; C5 -2.17 3.16 1.80; H6 -3.75 3.34 1.86; C7 -1.35 4.20 2.38; H8 -0.59 3.96 3.13; C9 -1.73 5.57 2.16; H10 -1.25 6.32 2.81; C11 -2.88 5.86 1.36; O12 -4.89 3.23 1.43; Mo(s) -1.45 -0.96 0.03; Mo(s) 0.43 1.66 0.00; Mo(s) 1.33 -0.94 0.12; Mo(s) -2.37 1.62 0.02; Mo(s) -3.36 4.18 0.09; Mo(s) -0.55 4.21 0.21; Mo(s) -1.46 6.78 0.01; Mo(s) -4.22 6.80 0.10; Mo(s) -5.06 1.63 0.07; Mo(s) -6.11 4.28 0.06"}}, "run_times": ["a search for a fragment's poses with the learned potential PET-MAD (75 atoms): 186 s on 16 vCPUs (AMD EPYC).", "a search for a step's saddles with the learned potential PET-MAD (76 atoms): 380 s on 16 vCPUs (AMD EPYC).", "rev-vdW-DF2 search for a saddle and its ends in our DFT code, with the learned potential PET-MAD choosing the steps (76 atoms): 829 s on 16 vCPUs (AMD EPYC).", "rev-vdW-DF2 relaxation of a slab in our DFT code (64 atoms): 29 s on 16 vCPUs (AMD EPYC).", "rev-vdW-DF2 single point on a slab in our DFT code, with a search for lower electronic states, 3 runs (64 to 76 atoms): 19 to 388 s each on 16 vCPUs (AMD EPYC).", "r²SCAN+rVV10 single point on a slab in our DFT code, with a search for lower electronic states, 2 runs (64 to 76 atoms): 123 to 211 s each on 16 vCPUs (AMD EPYC).", "optB88-vdW single point on a slab in our DFT code, with a search for lower electronic states, 2 runs (64 to 76 atoms): 37 to 59 s each on 16 vCPUs (AMD EPYC).", "RPBE single point on a slab in our DFT code, with a search for lower electronic states, 2 runs (64 to 76 atoms): 32 to 65 s each on 16 vCPUs (AMD EPYC).", "searches for saddles and their ends with a learned potential, and not DFT (76 atoms): 15 s on one shared H100.", "rev-vdW-DF2 force constants of an adsorbate by finite differences in our DFT code, 2 runs (76 atoms): 666 to 694 s each on 16 vCPUs (AMD EPYC)."]}